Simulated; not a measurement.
{"formula": "YAg2SnSe4", "space_group": "P2/m", "property": "electric field gradients and quadrupole couplings", "method": {"name": "r²SCAN", "program": "dft", "known_error": "In our tests on 74 crystals, 83 quadrupole couplings of various elements lay typically 10% from the measured ones, and within 25% four times in five, though small ones can be far off."}, "notes": ["The gradients are for atoms at rest. Vzz is the tensor's principal value of largest size. A site's number counts its element's sites in the structure's order.", "Spin–orbit coupling is left out, which can move the gradients at and beside Sn. In our tests it moved some heavy elements' by next to nothing, and Bi's in Bi₂Se₃ by over half."], "caution": "Some of these results are doubtful; see the notes after them.", "structure": {"cell": {"a": 6.904, "b": 4.091, "c": 7.141, "beta": 110.16}, "sites": [["Ag", "1a", 0, 0, 0], ["Ag", "1f", 0, 0.5, 0.5], ["Y", "1e", 0.5, 0.5, 0], ["Sn", "1g", 0.5, 0, 0.5], ["Se", "2m", 0.2529, 0, 0.7489], ["Se", "2n", 0.2465, 0.5, 0.248]], "relaxed_in": "r²SCAN", "starting_structure": "a calculated one from the Alexandria database"}, "values": {"sites": {"Ag1": {"Vzz_1e21_V_per_m2": 0.92, "asymmetry": 0.51, "Vzz_axis": "towards a neighbouring Se"}, "Ag2": {"Vzz_1e21_V_per_m2": 0.92, "asymmetry": 0.89, "Vzz_axis": "at 46° to its shortest bond (to Se)"}, "Y": {"Vzz_1e21_V_per_m2": 1.49, "asymmetry": 0.48}, "Sn": {"Vzz_1e21_V_per_m2": 1.05, "asymmetry": 0.97}, "Se1": {"Vzz_1e21_V_per_m2": 16.5, "asymmetry": 0.05}, "Se2": {"Vzz_1e21_V_per_m2": -17.1, "asymmetry": 0.06}}}, "ground_state": {"method": "r²SCAN", "program": "dft", "energy_above_hull_meV_per_atom": 34, "magnetic_order": "none"}, "notes_on_the_results": {"notes": ["At Ag1, a coarser mesh of k-points changes the gradient by 7%.", "By Löwdin's projections, Ag1's d orbitals hold 9.86 electrons, and dxy + dx²−y² − (dxz + dyz)/2 − dz² is 0.00, with z along the axis of Vzz; Ag2's d orbitals hold 9.93 electrons, and dxy + dx²−y² − (dxz + dyz)/2 − dz² is 0.00, with z along the axis of Vzz. These counts move charge from anions to cations, so they compare only between sites with like neighbours, and to about 0.03 electron. A positive imbalance makes Vzz more positive, but uneven p orbitals, which aren't counted, often outweigh it.", "At Y, Sn, Se1 and Se2, a coarser mesh of k-points may change the gradient by up to a quarter, or by 0.04 × 10²¹ V/m² where it is small.", "Where the asymmetry is near 1, Vzz's sign and axis say little."]}, "run_times": {"this_property": ["r²SCAN single point with electric field gradients, 2 runs (8 atoms): 20 s (1,008 k-points) and 32 s (2,000 k-points) on 16 vCPUs (AMD EPYC).", "r²SCAN single point (8 atoms, 432 k-points): 15 s on 16 vCPUs (AMD EPYC).", "Together these used 18 vCPU-minutes."]}}